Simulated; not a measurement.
{"formula": "La3BiO4Cl4", "space_group": "Amm2", "property": "Bader charges", "method": {"name": "r²SCAN, with Bader's analysis of the density", "program": "our DFT code", "known_error": "In our tests on over 100 crystals, our DFT code's and VASP's mean charges of an element differed by 0.01 e in the median, and by about 0.3 e at most, in perchlorates, where our DFT code's match a calculation with all the electrons."}, "notes": ["A Bader charge is not an oxidation state: in a salt it's usually smaller, and in an alloy it also counts how the atoms share the space.", "Our own script averages the atoms' charges, and gives any maximum of the density on a bond between two like atoms of a non-metal or metalloid to those atoms.", "The values leave out spin–orbit coupling.", "The remaining notes are on the crystal's structure and ground state.", "With spin–orbit coupling a gap in r²SCAN is usually too narrow, so it needn't be nearer the real one than the gap without."], "caution": "The crystal's structure or ground state is in some doubt; see the notes after the results.", "structure": {"cell": {"a": 4.069, "b": 8.121, "c": 14.176}, "sites": [["La", "2a", 0, 0, 0], ["La", "4e", 0.5, 0.247, 0.1807], ["Bi", "2a", 0, 0, 0.5146], ["O", "2b", 0.5, 0, 0.09], ["O", "2b", 0.5, 0, 0.5901], ["O", "4d", 0, 0.2411, 0.591], ["Cl", "2a", 0, 0, 0.2673], ["Cl", "2a", 0, 0, 0.7707], ["Cl", "4e", 0.5, 0.2394, 0.9048]], "relaxed_in": "r²SCAN", "starting_structure": "a calculated one, made by putting other elements into a structure from the Materials Project or the Crystallography Open Database and relaxing it with the learned potential PET-OMat"}, "values": {"mean_charges_e": {"La": 2.15, "Bi": 1.92, "O": -1.32, "Cl": -0.78}, "mean_basin_volumes_Å3": {"La": 18.8, "Bi": 19.5, "O": 12.7, "Cl": 26.8}}, "ground_state": {"method": "r²SCAN", "program": "our DFT code", "energy_above_hull_meV_per_atom": 6, "magnetic_order": "none"}, "notes_on_the_results": {"notes": ["The remaining notes are on the crystal's structure and ground state.", "The crystal lies 6 meV per atom above another structure of this formula, one from our own calculations in space group P-1.", "Without spin–orbit coupling, a wide gap in r²SCAN of an oxide of Bi is typically within about 10% of the measured edge of absorption."]}, "run_times": {"this_property": ["Our DFT code, r²SCAN single point with Bader charges (12 atoms, 168 k-points): 36 s on 4 vCPUs (Intel Xeon)."]}}